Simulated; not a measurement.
{"formula": "Y3Mg2RhIr2Sn", "space_group": "Amm2", "property": "Mössbauer parameters", "of": {"nucleus": "119Sn"}, "method": {"name": "r²SCAN", "program": "dft", "known_error": "In our tests its isomer shifts missed 27 measured ones by 0.12 mm/s on average, and its splittings were typically a quarter off, and too large for tin(II)."}, "notes": ["The parameters are for atoms at rest. Velocities are for the γ ray of 23.87 keV. The splitting has the sign of eQVzz, for the excited level's tabulated quadrupole moment Q of −132 mb (Stone, IAEA, INDC(NDS)-0833, 2021).", "The isomer shift is against CaSnO₃ or SnO₂, from the density at the nucleus by a straight line that is fitted to the measured shifts of 27 sites. How well it ranks similar crystals hasn't been tested.", "Spin–orbit coupling is left out, which can move the gradients at and beside Ir and Sn. In our tests it moved some heavy elements' by next to nothing, and Bi's in Bi₂Se₃ by over half.", "Where the asymmetry is near 1, the signs and Vzz's axis say little."], "structure": {"cell": {"a": 4.01, "b": 12.654, "c": 7.368}, "sites": [["Y", "2a", 0, 0, 0], ["Y", "4d", 0, 0.2042, 0.3754], ["Mg", "4e", 0.5, 0.1231, 0.7088], ["Rh", "2a", 0, 0, 0.5767], ["Ir", "4e", 0.5, 0.1664, 0.0827], ["Sn", "2b", 0.5, 0, 0.3364]], "relaxed_in": "r²SCAN", "starting_structure": "a calculated one from the Open Quantum Materials Database"}, "values": {"sites": {"Sn": {"isomer_shift_mm_per_s": 1.66, "quadrupole_splitting_mm_per_s": -0.21, "Vzz_1e21_V_per_m2": 2.19, "asymmetry": 0.93, "Vzz_axis": "along b"}}}, "ground_state": {"method": "r²SCAN", "program": "dft", "energy_above_hull_meV_per_atom": 37, "magnetic_order": "none"}, "notes_on_the_results": {"notes": ["By Löwdin's projections, Sn's valence shell holds 1.38 s and 3.03 p electrons, of which the p orbital along the axis of Vzz holds 1.02 electrons, and the two across it 1.00 each on average. These counts move charge from anions to cations, so they compare only between sites with like neighbours, and to about 0.03 electron. In our tests an imbalance of under 0.2 electron followed the gradient poorly. In a few test crystals an s electron was worth about +3.6 mm/s of shift, and a p electron −0.4."]}, "run_times": {"this_property": ["r²SCAN single point with electric field gradients, 2 runs (9 atoms): 20 s (1,056 k-points) and 38 s (2,112 k-points) on 16 vCPUs (AMD EPYC).", "r²SCAN single point (9 atoms, 480 k-points): 42 s on 4 vCPUs (AMD EPYC).", "Together these used 18 vCPU-minutes."]}}